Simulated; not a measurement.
{"title": "Diffusion of Be through Ag, by vacancies", "series": ["Be in elemental metals, on the host's site", "Guests in Ag, on the host's site"], "method": "Plane-wave PAW DFT in our DFT code, in a neutral periodic cell of the ideal crystal, of fixed size, at 0 K, with no zero-point energy or spin–orbit coupling. The learned potential PET-MAD-S 1.6 proposed starting structures, and gives none of the values. r²SCAN relaxed them with quicker settings: a 2×2×2 k-mesh, a smearing of 0.2 eV, coarser grids, larger cores for a host's late metals, and plane waves that fade out around 390 eV. r²SCAN's energies are single points at those structures, on a 6×6×6 mesh (interpolated from a coarser one) with that cutoff at 450 eV and a search for lower electronic and magnetic states, and are extrapolated from a smearing of 0.1 eV to none. PBEsol, RPBE and optB86b-vdW gave single points on the coarse mesh, with spin only where r²SCAN has moments and with those structures stretched to each one's own lattice, and take r²SCAN's correction for the mesh.", "search": "The potential found 4 forms and tried 40 paths between them. r²SCAN then made 5 relaxations, screened the saddles that could matter by single points, and made 2 climbing-image elastic bands, from bent starts. No saddle's vibrations were calculated. The search allows one vacancy, within 5.3 Å of the guest, and at most one host atom on a wrong site, so it leaves out clusters of vacancies. This is diffusion through the perfect lattice, while in a real film grain boundaries are often much faster.", "definitions": "The migration barrier is the highest saddle of the lowest path found on which the guest can travel without end, over the defect's lowest form. The pair has to travel as a whole, so the vacancy must also get round the guest, or leave it and come back. A binding energy is positive where the two attract. The activation energies are the highest saddle over the lone guest on its site, with and without the cost of making the vacancy, and hold at low temperature while few guests are paired. But where a vacancy costs less than the binding energy, most guests on these sites are paired in equilibrium, so the one with equilibrium vacancies counts from the pair, and equals the migration barrier. Clusters aren't allowed for. A guest that prefers another sort of site has to pay that difference too. A removed host atom joins the host. A relaxation volume is by how much the defect would swell a free crystal, and directions are on the conventional cell's three axes.", "known_errors": "Against measurements, the main method's activation energies were 7% off on average (0.23 eV, and at worst 32% too low, for Pt in Pt) for self-diffusion in 9 metals, and 6% off on average (0.22 eV, and at worst 17% too high, for Al in Zr) for 14 solutes in Ni, W, Ti and Zr. Differences between guests in one host were off by 0.28 eV, which is 74% of their mean size, and 10 of the 11 over 0.3 eV had the right sign. That misses our mark for the differences. The barrier wasn't checked apart from the other terms. In tests, a final mesh 1.6 times as dense moved 9 barriers by 0.01 eV on average (0.4% of their size, and 0.03 eV at most), and 21 vacancies' formation energies by 0.03 eV on average (1.4% of their size, and 0.13 eV at most). Cells of twice the size moved 14 barriers by 0.09 eV on average (3.0% of their size, and 0.39 eV at most), and 12 vacancies' formation energies by 0.07 eV on average (2.3% of their size, and 0.29 eV at most). VASP in our DFT code's place moved 7 barriers by 0.01 eV on average (0.3% of their size, and 0.02 eV at most), and 4 vacancies' formation energies by 0.01 eV on average (0.3% of their size, and 0.02 eV at most). The search can miss a lower path or form. Of 53 routes that a test searched again, twice as hard and with other potentials, 4 ended with a saddle or a resting form over 0.1 eV lower, and 2 with one that much higher, by up to 23% of the barrier. Binding energies are less sure in proportion. The denser mesh moved 7 of them by 0.03 eV on average (9% of their size, and 0.06 eV at most), and the larger cells moved 10 by 0.04 eV (10%, and 0.14 eV at most).", "host": {"name": "Ag", "structure": "face-centred cubic", "space_group": "Fm-3m (225)", "r²SCAN lattice constants, Å": [4.105, 4.105, 4.105], "r²SCAN bulk modulus, GPa": 104, "supercell": "108 sites, at least 12.31 Å from their images"}, "values": {"migration barrier, eV": {"r²SCAN": 0.3, "PBEsol": 0.38, "RPBE": 0.28, "optB86b-vdW": 0.3}, "vacancy's formation energy, eV": {"r²SCAN": 0.84, "PBEsol": 0.99, "RPBE": 0.64, "optB86b-vdW": 0.95}, "activation energy with equilibrium vacancies, eV": {"r²SCAN": 1.12, "PBEsol": 1.39, "RPBE": 0.87, "optB86b-vdW": 1.23}, "binding energy of the lowest pair, eV": {"r²SCAN": 0.03, "PBEsol": -0.02, "RPBE": 0.05, "optB86b-vdW": 0.01}, "activation energy at a fixed concentration of vacancies, eV": {"r²SCAN": 0.28, "PBEsol": 0.4, "RPBE": 0.23, "optB86b-vdW": 0.29}, "r²SCAN binding energy of a pair 5.03 Å apart, partly with the quicker settings, eV": -0.01, "the path's highest hop that moves the guest": {"in which": "the guest moves 3.23 Å", "its top over the lowest pair, eV": {"r²SCAN": 0.29, "PBEsol": 0.38, "RPBE": 0.28, "optB86b-vdW": 0.29}}, "directions": "That barrier is for travel in all three dimensions.", "agreement": "r²SCAN, PBEsol, RPBE and optB86b-vdW put the migration barrier from 0.28 to 0.38 eV, a spread of 33% of r²SCAN's value."}, "rates": {"about": "Each is log₁₀ of a rate in s⁻¹, as ν exp(−E/kT) with that functional's energy. ν is 1.3 THz, the frequency in a sine-shaped well of the limiting hop's r²SCAN height, length and mass. That leaves out the entropy and the number of equivalent hops, which can add two or more decades, and an error of 0.1 eV is 0.75 decades at 400 °C. Where the barrier is under a few kT, this law doesn't hold.", "one pair's passages over the highest saddle": {"100 °C": {"r²SCAN": 8.0, "PBEsol": 7.0, "RPBE": 8.3, "optB86b-vdW": 8.1}, "400 °C": {"r²SCAN": 9.8, "PBEsol": 9.3, "RPBE": 10.0, "optB86b-vdW": 9.9}, "800 °C": {"r²SCAN": 10.7, "PBEsol": 10.3, "RPBE": 10.8, "optB86b-vdW": 10.7}}, "one guest atom's, with equilibrium vacancies": {"100 °C": {"r²SCAN": -3.0, "PBEsol": -6.7, "RPBE": 0.4, "optB86b-vdW": -4.5}, "400 °C": {"r²SCAN": 3.7, "PBEsol": 1.7, "RPBE": 5.6, "optB86b-vdW": 2.9}, "800 °C": {"r²SCAN": 6.9, "PBEsol": 5.6, "RPBE": 8.0, "optB86b-vdW": 6.3}}}, "the lowest form, in r²SCAN": {"form": "The guest is on a site of Ag, 0.08 Å from its centre. Empty site: Ag (4.0 Å from the guest).", "guest's nearest atoms' distances, Å": {"Ag": [2.78, 2.78, 2.78, 2.78, 2.82, 2.83, 2.83, 2.83, 2.88, 2.88, 2.88, 2.89]}, "guest's Bader charge, e": 0.76, "guest's Bader volume, Å³": 8.5, "guest's moment, μB": 0.0, "relaxation volume, Å³": -12.8, "atoms around the guest (x y z from it, Å)": "Ag 1.98 -1.95 0.00; Ag 0.00 -1.95 -1.98; Ag 0.00 -1.95 1.98; Ag -1.99 -1.95 0.00; Ag 2.00 0.06 2.00; Ag 2.00 0.07 -2.00; Ag -2.00 0.07 2.00; Ag -2.00 0.07 -2.00; Ag 2.00 2.08 0.00; Ag 0.00 2.08 2.00; Ag 0.00 2.08 -2.00; Ag -2.00 2.08 0.00"}, "the highest saddle, in r²SCAN": {"on a hop in which": "an atom of Ag moves 2.63 Å", "that atom's nearest atoms' distances, Å": {"Be": [2.43], "Ag": [2.66, 2.74, 2.89, 2.89, 2.9]}, "guest's nearest atoms' distances, Å": {"Ag": [2.43, 2.56, 2.56, 2.66, 2.75, 2.75, 2.76, 2.76, 3.01, 3.01]}, "guest's Bader charge, e": 1.06, "guest's Bader volume, Å³": 6.0, "guest's moment, μB": 0.0, "relaxation volume, Å³": -10.9, "atoms around the guest (x y z from it, Å)": "Ag -0.92 -0.92 2.06; Ag -0.14 1.89 -1.72; Ag 1.89 -0.14 -1.72; Ag 1.87 1.87 0.32; Ag -2.09 1.74 0.38; Ag 1.74 -2.10 0.38; Ag -0.14 -2.15 -1.72; Ag -2.15 -0.14 -1.72; Ag -0.15 1.85 2.37; Ag 1.85 -0.15 2.37; Ag -2.25 -2.25 0.18"}, "path": {"about": "Energies here are r²SCAN's with the quicker settings, over form A, which is the lowest with the final ones. These hops can be repeated without end, and each round advances the guest by 1.45 Å along [0 1 1] on average.", "forms": {"A": {"energy, eV": 0.0, "form": "The guest is on a site of Ag, 0.08 Å from its centre. Empty site: Ag (4.0 Å from the guest)."}, "B": {"energy, eV": 0.03, "form": "The guest is on a site of Ag, 0.16 Å from its centre. Empty site: Ag (3.1 Å from the guest)."}}, "hops": [{"from": "B", "to": "B", "in which": "the guest moves 3.23 Å", "top, eV": 0.29}, {"from": "B", "to": "B", "in which": "an atom of Ag moves 2.63 Å", "top, eV": 0.29}]}, "run_times": ["r²SCAN relaxation of the perfect supercell, in our DFT code (108 atoms): 87 s on 16 vCPUs (AMD EPYC).", "r²SCAN single points at the full cutoff, on the fine mesh with a search for lower electronic states, and on the coarse mesh, in our DFT code, 7 runs (107 to 108 atoms): 38 to 51 s each on one H100.", "single points in PBEsol, RPBE, optB86b-vdW, in our DFT code, 4 runs (107 to 108 atoms): 10 to 30 s each on one H100.", "relaxations of a reference crystal or molecule in each functional, in our DFT code, 4 runs (1 to 2 atoms): 8 to 18 s each on 8 vCPUs (AMD EPYC, Intel Xeon).", "a search for forms and paths with the learned potential PET-MAD-S 1.6, which only proposes structures (107 atoms): 710 s on 8 vCPUs (Intel Xeon).", "a stretch of the search for the lowest path, which is many r²SCAN relaxations and elastic bands, in our DFT code (107 atoms): 49 s on one H100.", "a search for single sites' forms with the learned potential PET-MAD-S 1.6, which only proposes structures, 2 runs (107 to 108 atoms): 101 to 145 s each on 4 vCPUs (AMD EPYC, Intel Xeon).", "r²SCAN relaxations of one site, in our DFT code, 2 runs (107 to 108 atoms): 76 to 130 s each on 8 vCPUs (AMD EPYC, AMD EPYC 9755)."]}